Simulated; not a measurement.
{"formula": "Mg8IrBi2", "space_group": "C2/m", "property": "plasma frequency and Fermi velocity", "method": {"name": "r²SCAN", "program": "The DFT code and BoltzTraP2 26.3.1", "known_error": "In our tests on 28 metals, its plasma frequencies missed the measured ones by 13% in the median and were mostly too high, most of all in the magnets Fe and FeSn, at 1.7 and 2.6 times the measured."}, "notes": ["BoltzTraP2 interpolated the bands from 1978 irreducible k-points. The sums over the Fermi surface are at 300 K, without spin–orbit coupling. The plasma frequency is Drude's, unscreened. All electrons are taken to have one mean free path λ, which isn't calculated. Correlations that make electrons heavier are left out."], "values": {"plasma_frequency_eV": 3.4, "rms_fermi_velocity_1e5_m_per_s": 5.49, "resistivity_times_mean_free_path_1e-16_ohm_m2": 25.3, "lowest_plasma_frequency_eV": 3.0, "highest_plasma_frequency_eV": 3.74, "resistivity_times_mean_free_path_along_best_axis_1e-16_ohm_m2": 22.6, "resistivity_times_mean_free_path_along_worst_axis_1e-16_ohm_m2": 29.6}, "structure": {"cell": {"a": 16.645, "b": 4.703, "c": 6.994, "beta": 113.9}, "sites": [["Mg", "4i", 0.0822, 0, 0.4082], ["Mg", "4i", 0.1431, 0, 0.9272], ["Mg", "4i", 0.3326, 0, 0.7614], ["Mg", "4i", 0.4781, 0, 0.1792], ["Ir", "2a", 0, 0, 0], ["Bi", "4i", 0.3173, 0, 0.3163]], "relaxed_in": "r²SCAN", "starting_structure": "a calculated one from the Alexandria database"}, "ground_state": {"method": "r²SCAN", "program": "dft", "energy_above_hull_meV_per_atom": 88, "magnetic_order": "none"}, "notes_on_the_results": {"notes": ["The plasma frequency is 3.74 eV along b, 3.42 at 29° from [101] and 3.00 at 18° from [10−1], with a root mean square of 3.40. On their own k-mesh, these sums have 0.33 states per eV and atom at the Fermi level.", "The resistivity times λ is 22.6 × 10⁻¹⁶ Ω m² along b, 24.6 at 15° from the normal to the ab plane and 29.6 at 15° from a, with a harmonic mean of 25.3."]}, "run_times": {"this_property": ["r²SCAN single point with band energies, 7 runs (11 atoms, 200 k-points): from 12 s (bands at 94 k-points) to 84 s (bands at 1,978 k-points) on 16 vCPUs, summing to 3.9 min.", "BoltzTraP2, band interpolation and Boltzmann transport, 4 runs (11 atoms, 4 bands): from 4 s (94 irreducible k-points) to 16 s (1,978 irreducible k-points) on 4 vCPUs (Intel Xeon), summing to 29 s.", "Together these used 64 vCPU-minutes."]}}